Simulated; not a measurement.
{"property": "adsorption energy", "adsorbate": "Si2Cl6", "adsorbate_name": "hexachlorodisilane", "adsorbate_formula": "Cl6Si2", "surface": "bare Pt(111)", "series": ["Adsorption of Si2Cl6 on the close-packed faces of bare metals, changing the metal"], "definition": "The energy of the slab with one adsorbate, less those of the relaxed clean slab and the free adsorbate, so that a negative one means binding. It has no zero-point, thermal or spin–orbit term.", "method": "Plane-wave PAW DFT, with a dipole correction and Gaussian smearing of 0.2 eV, extrapolated to none. r²SCAN+rVV10 relaxed the slabs at a cutoff of 570 eV with a Γ-centred 3×3 mesh. rev-vdW-DF2 and vdW-DF2 each relaxed the lowest structure and its references again, with no search of its own (so a looser form may be lower in it) and with the slab scaled to its own lattice, at 510 eV (570 for vdW-DF2). The free adsorbate is in a box, at Γ with 0.01 eV of smearing. The DFT code's cutoffs are the middle of a smooth edge, and its single points have its search for lower electronic states. The slab's runs have no spin.", "slab": "The slab was cut from the bulk crystal, with 4 atomic layers. The lowest 2 are held at the bulk's places. Its cell has 64 Pt, and one adsorbate on one side, which is 0.94 per nm².", "search": "The learned potential PET-MAD with D3 and another learned potential proposed poses from 240 starts and 48 further moves. DFT took a few steps in 10 trials, and went on to relax 4. The search was for the whole molecule, and didn't look for its reactions, whose products may lie much lower. Starts were put in contact, so a barrier may lie between the gas and a structure here.", "known_errors": "Against 16 measured energies of NH₃ and small organic molecules on Cu, Ag, Au and Pt, r²SCAN+rVV10 failed our check. It missed them by 0.22 eV on average (31% of their mean), always binding too strongly, and changes between like cases by 0.22 eV (42%). The other methods' errors in the energies were 11% in rev-vdW-DF2, 34% in vdW-DF2 and 55% in RPBE (4 cases). None of those adsorbates had Cl or Si. Against the RPA on its own structures, on Cu, Ru, Mo and TiN, r²SCAN+rVV10 bound molecules more strongly by 0.42 eV on average (44%, in 38 cases), and atoms and radicals by 0.45 eV (12%, in 17). rev-vdW-DF2 did so by 21% and 13%. In 70 random cases, two searches that were at least as thorough as this one differed by over 0.05 eV in five (by up to 1.2 eV, or about 50%), and in a sixth only one of them found a minimum with the molecule whole. So a lower structure is missed in a few per cent or more. In 25 cases, 1.3 to 2 times the area moved the energy by 0.02 eV on average (1%), and 0.19 at most. On ten metallic faces two more held layers moved CO's and O's energies by 0.06 eV on average (2%), and by 0.13 at most.", "notes": ["The energies here count from the unsheared slab, with the crystal's own stacking."], "adsorption_energy_eV": {"r²SCAN+rVV10": -0.92, "rev-vdW-DF2": -0.67, "vdW-DF2": -0.58}, "agreement": "The 3 functionals agree on the sign. They span 0.34 eV, or 37% of r²SCAN+rVV10's value.", "lower_product_from_another_start": {"about": "So in r²SCAN+rVV10 the whole adsorbate is at best metastable. The barrier to this wasn't calculated and may be high, and other products may lie lower.", "binding": "It is split into Cl3Si (bonded to the surface's Pt), Cl2Si (bonded to the surface's Pt) and Cl (bonded to the surface's Pt). Within the adsorbate 1 Si–Si and 1 Si–Cl bonds opened.", "energy_from_the_same_zero_eV": {"r²SCAN+rVV10": -4.19, "rev-vdW-DF2": -3.55, "vdW-DF2": -2.56}}, "log10_of_the_desorption_rate_per_s": {"about": "Only an estimate, which takes the binding energy for the barrier. Its prefactor of 1e16 per second is assumed, and could be off by two or three powers of ten. Each 0.1 eV of error in the energy is about another, and r²SCAN+rVV10 mostly binds too strongly, so the true rate is probably higher, and may lie outside the range. A reaction may come first.", "150 °C": {"r²SCAN+rVV10": 5, "range_over_the_functionals": [5, 9]}, "300 °C": {"r²SCAN+rVV10": 8, "range_over_the_functionals": [8, 11]}}, "in_r²SCAN+rVV10": {"geometry": {"about": "A bond here is a distance within 0.4 Å of the sum of two covalent radii, or 0.3 Å with H.", "binding": "No atom of it is within bonding distance of the surface, and it has no ordinary hydrogen bond.", "pair_that_comes_nearest_to_a_bond_ang": {"adsorbate Cl to surface Pt": 3.12}, "height_of_its_lowest_Cl_over_the_outermost_Pt_ang": 3.08, "its_most_changed_bonds_free_and_adsorbed_ang": {"Si–Si": [[2.327, 2.364]], "Si–Cl": [[2.033, 2.04], [2.034, 2.041], [2.034, 2.041], [2.034, 2.04]]}, "largest_move_in_the_slab_but_for_H_ang": {"Pt": 0.01}, "shortest_distance_to_its_periodic_images_ang": 6.19}, "parts_of_the_energy_eV": {"straining_the_slab": 0.0, "straining_the_adsorbate": 0.08, "between_its_periodic_images_without_the_slab": -0.01, "joining_the_two_in_those_shapes": -0.99}, "rVV10's_term_within_the_whole_eV": -0.71, "bader_charges_e": {"net_on_the_adsorbate's_atoms": 0.03}, "dipole_of_the_free_adsorbate_debye": 0.0, "work_function_clean_and_covered_eV": [5.82, 5.27], "d_band_centre_of_the_clean_site_from_the_fermi_level_eV": {"Pt": -2.36}, "other_relaxed_structures": [{"binding": "Its Cl is near enough to the surface's Pt for a long or partial bond.", "closest_bonds": ["adsorbate Cl (which had bonds to 1 Si) to surface Pt, 3.06 Å"], "energy_from_the_same_zero_eV": -0.91}], "structure": {"about": "In Å, from the slab's nearest atom, with z along the outward normal.", "cell_ang": [[11.102, 0.0, 0.0], [-5.551, 9.615, 0.0], [0.0, 0.0, 28.0]], "adsorbate": ["Si -3.71 -0.53 4.03", "Cl -1.90 2.47 3.08", "Si -1.68 0.67 4.01", "Cl -1.10 1.01 5.93", "Cl -0.20 -0.41 3.09", "Cl -5.19 0.53 3.11", "Cl -3.50 -2.35 3.12", "Cl -4.26 -0.85 5.96"], "nearest_atoms_of_the_slab": ["Pt 0.00 0.00 0.00", "Pt -1.39 2.41 0.00", "Pt -5.55 0.00 0.00", "Pt -4.16 -2.40 0.00", "Pt -1.39 -2.41 -0.01", "Pt -4.17 2.41 -0.01", "Pt -2.78 4.82 -0.01", "Pt -2.78 0.00 -0.01", "Pt 1.39 -2.41 0.00", "Pt -6.94 2.41 0.00"]}}, "as_the_other_functionals_relaxed_it": {"rev-vdW-DF2": {"lattice_longer_by_percent": 0.7, "distance_from_its_Cl_to_Pt_ang": 3.16}, "vdW-DF2": {"lattice_longer_by_percent": 4.9, "distance_from_its_Cl_to_Pt_ang": 3.54}}, "orbital_levels_from_the_vacuum_eV": {"about": "An empty level within 1.2 eV of the vacuum is left out.", "r²SCAN+rVV10": {"free_adsorbate": {"highest_filled": -7.79, "lowest_empty": -1.72}}}, "runs_below": "They are those on the slab with its adsorbate, and any that ran out of memory. The references' had like inputs, and are left out with their warnings. The first steps were stopped after six on purpose, which the DFT code can call a failure.", "run_times": ["relaxations with a learned potential, and not DFT (72 atoms): 17 s on one shared H100.", "search for poses with the learned potential PET-MAD-S 1.6.0 and D3 (72 atoms): 704 s on 16 vCPUs (AMD EPYC).", "r²SCAN+rVV10 first steps from several poses in the DFT code, 3 runs (72 atoms): 1,288 to 2,378 s each on 8 vCPUs (Intel Xeon).", "r²SCAN+rVV10 relaxation, 4 runs (72 atoms): 170 to 1,798 s each on 8 vCPUs (Intel Xeon).", "r²SCAN+rVV10 single point, 3 runs (72 atoms): 483 to 976 s each on 8 vCPUs (AMD EPYC, Intel Xeon).", "rev-vdW-DF2 relaxation, 2 runs (72 atoms): 447 to 1,017 s each on 8 vCPUs (Intel Xeon).", "rev-vdW-DF2 single point, 2 runs (72 atoms): 122 to 313 s each on 8 vCPUs (Intel Xeon).", "vdW-DF2 relaxation, 2 runs (72 atoms): 806 to 1,244 s each on 8 vCPUs (AMD EPYC, Intel Xeon).", "vdW-DF2 single point, 2 runs (72 atoms): 105 to 139 s each on 16 vCPUs (Intel Xeon)."]}